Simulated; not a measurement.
{"formula": "MnHfO4", "space_group": "P2/c", "property": "orbital make-up of the electronic states", "method": {"name": "r²SCAN+U (U = 1.7 eV on Mn), with Löwdin's projections of the states", "program": "our DFT code", "known_error": "In our tests on eleven compounds of Cr to Ni, VASP's U, which acts on other orbitals than our DFT code's, gave the d states 1 to 9 points more of the valence edge, in one made the lowest empty state another band's, and moved the d states' centre up by up to 0.4 eV and the anion's p down by up to 0.6 in the five where those were compared, while another choice of orbitals often changes a share by 10 to 60% of itself."}, "notes": ["Our DFT code projects the states on free atoms' orbitals, made orthogonal by Löwdin's method, and our own script averages over energy, so counts and shares are approximate.", "A shell's centre is the mean energy of the middle 80% of its filled states, over all its element's atoms, and its marks are the means around their 10% and 90% points. Its count includes its share of the bonds, so a formally empty shell has one too.", "What a shell has below the lowest energy that is counted, as in the 2s bands of N, O and F, is left out, so its count can be short.", "Energies are from the valence-band top, and states are counted down to −12 eV. A shell may have gaps between its marks, so its centre is a mean and needn't be a level. Weight in a distant band can pull a mark far out, and the centre too.", "The U lowers the filled states of the shell that it acts on and raises the empty ones, so these figures depend on its size.", "The shares of the highest filled and the lowest empty state are means over any states that are degenerate with them. Those within 0.3 eV can differ, since a flatter band nearby can outweigh that state.", "The rest of the states lies in shells that aren't named, such as most elements' outer s, or in no orbital, as between the atoms. Most metals' empty p shells aren't projected on, so their neighbours' counts and shares take in part of that weight.", "These states are calculated without spin–orbit coupling, which would split Hf 5d.", "The remaining notes are on the crystal's structure and ground state.", "In our tests on oxides, the gap in r²SCAN with a U missed measured ones by 0.5 eV on average, and was about as often too wide as too narrow.", "r²SCAN+U can choose the wrong magnetic order, or give one to a crystal that really has none."], "structure": {"cell": {"a": 4.744, "b": 5.22, "c": 5.016, "beta": 97.87}, "sites": [["Mn", "2e", 0, 0.1629, 0.25], ["Hf", "2f", 0.5, 0.7132, 0.25], ["O", "4g", 0.23, 0.0826, 0.9757], ["O", "4g", 0.259, 0.4033, 0.4015]], "relaxed_in": "r²SCAN+U (U = 1.7 eV on Mn)", "starting_structure": "a calculated one from the Alexandria database"}, "values": {"filled_shells": {"Mn 3d": {"electrons_per_atom": 4.8, "centre_eV": -3.91, "lower_mark_eV": -5.9, "upper_mark_eV": -1.2}, "Hf 5d": {"electrons_per_atom": 1.6, "centre_eV": -3.61, "lower_mark_eV": -5.6, "upper_mark_eV": -1.4}, "O 2p": {"electrons_per_atom": 4.9, "centre_eV": -2.82, "lower_mark_eV": -5.4, "upper_mark_eV": -0.6}}, "shares_within_0.3_eV_of_the_valence_band_top_percent": {"O 2p": 85, "Mn 3d": 11, "Hf 5d": 2, "the rest": 2}, "shares_within_0.3_eV_of_the_conduction_band_bottom_percent": {"Mn 3d": 57, "O 2p": 30, "Hf 5d": 6, "the rest": 8}, "shares_of_the_highest_filled_state_percent": {"O 2p": 86, "Mn 3d": 11, "Hf 5d": 2, "the rest": 1}, "shares_of_the_lowest_empty_state_percent": {"Mn 3d": 59, "O 2p": 26, "Hf 5d": 7, "the rest": 8}}, "ground_state": {"method": "r²SCAN+U", "program": "our DFT code", "energy_above_hull_meV_per_atom": 50, "magnetic_order": "antiferromagnetic"}, "run_times": {"this_property": ["Our DFT code, r²SCAN+U single point with density of states (24 atoms, 80 k-points, 704-point k-mesh for the density of states, spin-polarised): 72 s on 16 vCPUs (AMD EPYC)."]}}